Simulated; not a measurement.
{"material": "P6₃/mmc NiAs(10-10) on R-3m Sb(0001)", "family": "joints between two conductors", "design": {"substrate": "Sb", "film": "NiAs", "fit": 1}, "method": "One abrupt interface between two stoichiometric slabs in vacuum, at 0 K, with the film strained to the substrate. Indices are on the axes of each space group's standard setting. Each crystal was relaxed beforehand in r²SCAN+rVV10 in VASP. The learned potential PET-MAD ranked its faces and endings, and with D3 chose the arrangement, and but for magnetic metals and some other magnets set the film's thinning and inner displacements and each slab's far face, which DFT holds as they are. r²SCAN+rVV10 in our DFT code (PAW, 480 eV, dipole correction) relaxed up to 6 Å on each side of the interface, and the same atoms of each slab alone, for up to three pairs of endings. The values are those of the pair with the highest work of separation less the cost of its two cuts, which is the potential's less what the bare slabs gain in DFT.", "check_against_measurements": {"summary": "The works were compared with published values for 30 pairs. The 6 pairs of solid elements, whose values rest on estimated surface energies, were 0.27 J/m² off (root mean square), but the 24 of a metal on a carbide, nitride or boride, mostly measured as liquid drops and then raised by 28% (the median by which the solid metals' calculated surface energies exceed their liquids' measured surface tensions), were 1.3 J/m² too high on average, and their differences hardly beat predicting none (1.15 against 1.26 J/m²). The work functions of 41 faces, nearly all of elements, were 0.31 eV off, and 0.11 eV too low on average. Works between other compounds, and the distance, are unchecked. About a fifth of the library was added after this comparison: most of its magnets, ordered alloys and semimetals, every crystal of over 24 atoms, and those with Pr, Nd or a noble gas.", "properties": {"work of separation": {"bar": "missed, with an error in a change of 1.18 J/m², against a bar of 0.45 and 1.44 for predicting no change", "least_change_taken_as_resolved": "1.45 J/m²"}, "contact potential": {"bar": "missed, with an error in a change of 0.41 eV, against a bar of 0.30 and 0.82 for predicting no change", "least_change_taken_as_resolved": "0.45 eV"}}}, "warnings": ["Nothing tests how far the two crystals would react in time, or whether this interface could be grown. Other faces, endings or oxygen contents can give very different values."], "caution": "Some of these results are doubtful; see the notes after them.", "substrate": {"formula": "Sb", "space_group": "R-3m", "lattice_lengths_A": [4.33, 4.33, 11.337], "face": "(0001)", "cells_in_the_ending": 1, "outer_planes_before_relaxing": "Sb, Sb at 1.5 Å", "bare_work_function_eV": 4.26}, "film": {"formula": "NiAs", "space_group": "P6_3/mmc", "lattice_lengths_A": [3.593, 3.593, 4.999], "face": "(10-10)", "cells_in_the_ending": 1, "outer_planes_before_relaxing": "As, Ni₂ at 1.0 Å, As at 2.1 Å", "on_the_relaxed_bare_face": "each element's outermost atom lies at a depth of 0.0 Å for As and 1.0 Å for Ni", "note": "The lattice lengths are the unstrained crystal's, and the bare levels the strained film's.", "bare_work_function_eV": 5.04}, "fit": "6 cells of NiAs(10-10) on 7 of Sb(0001), with [1-210] along [10-10], in 113.6 Å² and 152 atoms; the film is strained by +4.3% and +1.0% in the plane and −2.4% along its normal", "values": {"work_of_separation_J_per_m2": 0.67, "shortest_distance_across_A": 2.74, "contact_potential_eV": 0.78}, "standard_errors": {}, "definitions": {"work_of_separation_J_per_m2": "The energy to part the interface into two relaxed slabs, with the film still strained.", "shortest_distance_across_A": "The shortest distance between an atom of the substrate and one of the film.", "contact_potential_eV": "The film's work function less the substrate's, on the bare faces that join."}, "search": ["the learned potential PET-MAD, with D3's dispersion, relaxed 32 placings, and has a work of separation of 0.80 J/m² for this one", "Sb ends, before relaxing and in one cell of its face, in Sb, Sb at 1.5 Å", "NiAs ends, before relaxing and in one cell of its face, in As, Ni₂ at 1.0 Å, As at 2.1 Å"], "other_endings": [], "bonding": "shortest distance across 2.74 Å (Ni–Sb, the film's atom first); contacts within 1.17 times their covalent radii and 0.7 Å of both atoms' shortest: Ni–Sb 4.4 per nm² at 2.74–3.03 Å, As–Sb 5.3 per nm² at 2.78–2.99 Å", "structure": {"cell_A": [[0.0, 7.499, 0.0], [-15.154, -3.75, 0.0], [0.0, 0.0, 40.32]], "symbols": "Sb Sb Sb Sb Sb Sb Sb Sb Sb Sb Sb Sb Sb Sb Sb Sb Sb Sb Sb Sb Sb Sb Sb Sb Sb Sb Sb Sb Sb Sb Sb Sb Sb Sb Sb Sb Sb Sb Sb Sb Sb Sb Sb Sb Sb Sb Sb Sb Sb Sb Sb Sb Sb Sb Sb Sb As Ni Ni As As Ni Ni As As Ni Ni As As Ni Ni As As Ni Ni As As Ni Ni As As Ni Ni As As Ni Ni As As Ni Ni As As Ni Ni As As Ni Ni As As Ni Ni As As Ni Ni As As Ni Ni As As Ni Ni As As Ni Ni As As Ni Ni As As Ni Ni As As Ni Ni As As Ni Ni As As Ni Ni As As Ni Ni As As Ni Ni As As Ni Ni As", "substrate_atoms": 56, "positions_from_the_learned_potential_A": [[-12.99, 0.01, 7.38], [-10.82, 1.25, 8.88], [-12.98, 2.5, 11.2], [-10.82, 3.75, 12.69], [-10.82, 1.25, 14.95], [-13.0, 2.45, 16.49], [-12.98, 0.06, 18.72], [-10.81, 1.25, 20.33], [-8.66, 0.01, 7.38], [-6.49, 1.25, 8.88], [-8.65, 2.5, 11.2], [-6.49, 3.75, 12.69], [-6.49, 1.25, 14.95], [-8.66, 2.48, 16.46], [-8.65, 0.12, 18.66], [-6.5, 1.24, 20.42], [-10.82, 3.75, 7.38], [-8.66, 5.0, 8.88], [-10.82, -1.25, 11.2], [-8.66, -0.0, 12.69], [-8.66, 5.0, 14.95], [-10.83, -1.25, 16.49], [-10.83, 3.66, 18.6], [-8.64, 4.98, 20.0], [-4.33, 0.01, 7.38], [-2.16, 1.25, 8.88], [-4.32, 2.5, 11.2], [-2.16, 3.75, 12.69], [-2.16, 1.25, 14.95], [-4.33, 2.49, 16.46], [-4.35, 0.11, 18.67], [-2.16, 1.28, 20.29], [-6.49, 3.75, 7.38], [-4.33, 5.0, 8.88], [-6.49, -1.25, 11.2], [-4.33, -0.0, 12.69], [-4.33, 5.0, 14.95], [-6.5, -1.26, 16.46], [-6.49, 3.61, 18.6], [-4.36, 4.99, 20.05], [-15.15, -3.74, 7.38], [-12.99, -2.49, 8.88], [-15.15, -1.25, 11.2], [-12.99, -0.0, 12.69], [-12.99, -2.5, 14.95], [-15.15, -1.26, 16.49], [-0.02, 0.03, 18.69], [-12.91, -2.51, 20.15], [-2.16, 3.75, 7.38], [-15.15, 1.25, 8.88], [-2.16, 6.25, 11.2], [-0.0, 7.5, 12.69], [-15.15, 1.25, 14.95], [-2.17, 6.26, 16.47], [-2.15, 3.73, 18.62], [-0.06, 5.01, 20.24], [-6.33, 4.8, 32.94], [-7.55, 2.92, 31.95], [-5.11, 2.93, 31.95], [-3.8, 1.05, 31.26], [-6.33, 2.93, 29.97], [-7.6, 1.05, 29.08], [-5.06, 1.06, 29.08], [-3.8, 2.93, 28.12], [-6.33, 4.8, 27.03], [-7.59, 2.9, 26.07], [-5.07, 2.9, 26.08], [-3.74, 1.06, 25.07], [-6.32, 2.89, 23.96], [-7.6, 4.8, 23.31], [-5.08, 4.82, 23.27], [-3.89, 2.99, 22.19], [-1.28, 4.8, 32.94], [-2.5, 2.92, 31.95], [-0.06, 2.93, 31.95], [-13.91, -2.7, 31.26], [-1.28, 2.93, 29.97], [-2.55, 1.05, 29.08], [-0.01, 1.06, 29.08], [-13.91, -0.82, 28.12], [-1.28, 4.8, 27.03], [-2.54, 2.94, 26.07], [-0.02, 2.89, 26.08], [-13.82, -2.69, 25.17], [-1.24, 2.9, 23.95], [-2.58, 4.74, 23.28], [-0.04, 4.84, 23.05], [-14.03, -0.87, 22.24], [-11.38, 1.05, 32.94], [-12.6, -0.83, 31.95], [-10.16, -0.82, 31.95], [-8.86, 4.8, 31.26], [-11.38, -0.82, 29.97], [-12.65, -2.7, 29.08], [-10.11, 4.81, 29.08], [-8.85, -0.82, 28.12], [-11.38, 1.05, 27.03], [-12.64, -0.74, 26.06], [-10.12, -0.83, 26.07], [-8.85, 4.8, 25.25], [-11.34, -0.79, 23.95], [-12.69, 1.01, 23.19], [-10.12, 1.11, 22.95], [-8.88, -0.93, 22.27], [-6.33, 1.05, 32.94], [-7.55, -0.83, 31.95], [-5.11, -0.82, 31.95], [-3.8, 4.8, 31.26], [-6.33, -0.82, 29.97], [-7.6, 4.8, 29.08], [-5.06, 4.81, 29.08], [-3.8, -0.82, 28.12], [-6.33, 1.05, 27.03], [-7.59, -0.8, 26.07], [-5.07, -0.77, 26.07], [-3.85, 4.79, 25.23], [-6.34, -0.79, 23.96], [-7.59, 1.04, 22.97], [-5.05, 1.05, 23.08], [-3.74, -0.92, 22.26], [-1.28, 1.05, 32.94], [-2.5, 6.67, 31.95], [-0.06, 6.68, 31.95], [-13.91, 1.05, 31.26], [-1.28, 6.68, 29.97], [-2.55, 4.8, 29.08], [-0.01, 4.81, 29.08], [-13.91, 2.93, 28.12], [-1.28, 1.05, 27.03], [-2.53, 6.64, 26.07], [-0.02, 6.74, 26.06], [-14.02, 1.06, 25.11], [-1.32, 6.67, 23.94], [-2.53, 1.08, 22.98], [-15.13, -2.78, 23.24], [-13.79, 2.94, 22.22], [-11.38, -2.7, 32.94], [-12.6, 2.92, 31.95], [-10.16, 2.93, 31.95], [-8.86, 1.05, 31.26], [-11.38, 2.93, 29.97], [-12.65, 1.05, 29.08], [-10.11, 1.06, 29.08], [-8.85, 2.93, 28.12], [-11.38, -2.69, 27.03], [-12.65, 2.88, 26.07], [-10.12, 2.94, 26.08], [-8.87, 1.06, 25.03], [-11.42, 2.91, 23.95], [-12.63, -2.63, 23.15], [-10.1, 4.77, 23.3], [-8.81, 3.04, 22.17]], "relaxed_positions_A": [[-12.99, 0.01, 7.38], [-10.82, 1.25, 8.88], [-12.98, 2.5, 11.2], [-10.82, 3.75, 12.69], [-10.82, 1.25, 14.95], [-13.0, 2.49, 16.47], [-13.0, 0.05, 18.72], [-10.84, 1.22, 20.35], [-8.66, 0.01, 7.38], [-6.49, 1.25, 8.88], [-8.65, 2.5, 11.2], [-6.49, 3.75, 12.69], [-6.49, 1.25, 14.95], [-8.66, 2.48, 16.48], [-8.65, 0.1, 18.69], [-6.5, 1.21, 20.45], [-10.82, 3.75, 7.38], [-8.66, 5.0, 8.88], [-10.82, -1.25, 11.2], [-8.66, 0.0, 12.69], [-8.66, 5.0, 14.95], [-10.82, -1.25, 16.48], [-10.86, 3.64, 18.63], [-8.67, 4.97, 20.0], [-4.33, 0.01, 7.38], [-2.16, 1.25, 8.88], [-4.32, 2.5, 11.2], [-2.16, 3.75, 12.69], [-2.16, 1.25, 14.95], [-4.33, 2.48, 16.47], [-4.33, 0.09, 18.71], [-2.15, 1.24, 20.3], [-6.49, 3.75, 7.38], [-4.33, 5.0, 8.88], [-6.49, -1.25, 11.2], [-4.33, 0.0, 12.69], [-4.33, 5.0, 14.95], [-6.5, -1.26, 16.47], [-6.49, 3.59, 18.66], [-4.33, 4.98, 20.04], [-15.15, -3.74, 7.38], [-12.99, -2.49, 8.88], [-15.15, -1.25, 11.2], [-12.99, 0.0, 12.69], [-12.99, -2.5, 14.95], [-15.15, -1.26, 16.47], [-0.03, 0.0, 18.69], [-12.96, -2.52, 20.15], [-2.16, 3.75, 7.38], [-15.15, 1.25, 8.88], [-2.16, 6.25, 11.2], [0.0, 7.5, 12.69], [-15.15, 1.25, 14.95], [-2.18, 6.25, 16.48], [-2.13, 3.7, 18.64], [-0.07, 4.99, 20.25], [-6.33, 4.79, 32.99], [-7.55, 2.91, 32.0], [-5.11, 2.92, 32.0], [-3.81, 1.04, 31.31], [-6.33, 2.92, 30.02], [-7.6, 1.04, 29.13], [-5.06, 1.05, 29.13], [-3.81, 2.92, 28.16], [-6.33, 4.79, 27.08], [-7.59, 2.89, 26.12], [-5.07, 2.9, 26.11], [-3.75, 1.05, 25.11], [-6.33, 2.89, 24.0], [-7.59, 4.79, 23.34], [-5.08, 4.82, 23.35], [-3.91, 3.01, 22.22], [-1.28, 4.79, 32.99], [-2.5, 2.91, 32.0], [-0.06, 2.92, 32.0], [-13.91, -2.71, 31.31], [-1.28, 2.92, 30.02], [-2.55, 1.04, 29.13], [-0.01, 1.05, 29.13], [-13.91, -0.83, 28.16], [-1.28, 4.79, 27.08], [-2.53, 2.91, 26.12], [-0.03, 2.91, 26.12], [-13.88, -2.71, 25.23], [-1.24, 2.89, 23.96], [-2.57, 4.73, 23.28], [-0.02, 4.83, 23.09], [-13.99, -0.89, 22.28], [-11.38, 1.04, 32.99], [-12.61, -0.84, 32.0], [-10.17, -0.83, 32.0], [-8.86, 4.79, 31.31], [-11.38, -0.83, 30.02], [-12.66, -2.71, 29.13], [-10.11, 4.8, 29.13], [-8.86, -0.83, 28.16], [-11.38, 1.04, 27.08], [-12.65, -0.81, 26.1], [-10.13, -0.81, 26.13], [-8.86, 4.79, 25.29], [-11.34, -0.81, 23.99], [-12.67, 1.0, 23.22], [-10.12, 1.07, 22.99], [-8.87, -0.96, 22.29], [-6.33, 1.04, 32.99], [-7.55, -0.84, 32.0], [-5.11, -0.83, 32.0], [-3.81, 4.79, 31.31], [-6.33, -0.83, 30.02], [-7.6, 4.79, 29.13], [-5.06, 4.8, 29.13], [-3.81, -0.83, 28.16], [-6.33, 1.04, 27.08], [-7.59, -0.81, 26.12], [-5.06, -0.8, 26.11], [-3.8, 4.79, 25.27], [-6.35, -0.79, 24.01], [-7.6, 1.07, 23.04], [-5.06, 1.04, 23.11], [-3.78, -0.94, 22.29], [-1.28, 1.04, 32.99], [-2.5, 6.66, 32.0], [-0.06, 6.67, 32.0], [-13.91, 1.04, 31.31], [-1.28, 6.67, 30.02], [-2.55, 4.79, 29.13], [-0.01, 4.8, 29.13], [-13.91, 2.92, 28.16], [-1.28, 1.04, 27.08], [-2.53, 6.66, 26.12], [-0.03, 6.7, 26.11], [-13.98, 1.05, 25.16], [-1.32, 6.66, 23.97], [-2.55, 1.08, 23.0], [-15.13, -2.78, 23.25], [-13.79, 2.93, 22.25], [-11.38, -2.71, 32.99], [-12.61, 2.91, 32.0], [-10.17, 2.92, 32.0], [-8.86, 1.04, 31.31], [-11.38, 2.92, 30.02], [-12.66, 1.04, 29.13], [-10.11, 1.05, 29.13], [-8.86, 2.92, 28.16], [-11.38, -2.71, 27.08], [-12.65, 2.88, 26.11], [-10.13, 2.91, 26.12], [-8.88, 1.05, 25.09], [-11.4, 2.89, 23.98], [-12.63, -2.66, 23.25], [-10.1, 4.76, 23.32], [-8.82, 3.03, 22.21]], "largest_force_eV_per_A": 0.02}, "notes_on_the_results": {"warnings": ["Sb has few states at its Fermi level, which its faces, strain or doping can therefore move, and it's calculated without spin–orbit coupling."]}, "run_times": ["structure search with the learned potential PET-MAD and D3 (152 atoms): 249 s on 16 vCPUs (AMD EPYC).", "r²SCAN+rVV10 relaxation of a slab in our DFT code, 3 runs (56 to 152 atoms): 74 to 1,211 s each on 16 vCPUs (Intel Xeon).", "r²SCAN+rVV10 single point of a slab in our DFT code (152 atoms): 499 s on 60 vCPUs (Intel Xeon).", "r²SCAN+rVV10 single point of a slab in our DFT code, 2 runs (56 to 96 atoms): 187 to 327 s each on 16 vCPUs (Intel Xeon)."]}